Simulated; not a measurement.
{"formula": "Tl2ThSnTe4", "space_group": "P2/m", "property": "relaxed structure and formation energy", "method": {"name": "r²SCAN+rVV10", "program": "our DFT code"}, "notes": ["A learned potential took the relaxation's first steps, and DFT finished it. No distortion of lower symmetry was looked for, except any that an order of spins or orbitals brings, so the crystal may be unstable against one.", "The values with spin–orbit coupling rest on a further run, with no atom moved. All the others leave it out. In our tests on ThN and ThTe, the coupling raised the formation energy by 0.01 eV per atom in our DFT code, but by 0.06 and 0.03 in VASP.", "The hull is built from a list of measured and predicted phases of these elements, in the same method. Most of those were relaxed by a learned potential and then loosely by DFT, which in a few left the potential's cell as it was.", "In our tests the cohesive energies of Th to Cm missed by up to 1 eV per atom.", "Without spin–orbit coupling, which lowers free atoms of Tl, Pb, Bi and Po, the cohesive energy is too high.", "A label such as Tl1 counts that element's sites, in the structure's order.", "The formation energy is relative to hcp Tl, fcc Th, grey Sn and trigonal Te.", "Our list of phases has no other structure of this formula, so none was compared.", "Thorium has no stable isotope, so this crystal is radioactive.", "Without spin–orbit coupling, a narrow gap in r²SCAN+rVV10 of a compound of Sb, Te, Hg or Tl can be too wide as well as too narrow.", "With spin–orbit coupling a gap in r²SCAN+rVV10 is usually too narrow, so it needn't be nearer the real one than the gap without."], "values": {"formation_energy_eV_per_atom": -0.756, "energy_above_hull_meV_per_atom": 10, "cohesive_energy_eV_per_atom": 3.82, "band_gap_eV": 0.95, "gap_is_direct": true, "least_direct_gap_eV": 0.95, "density_g_per_cm3": 7.38, "volume_Å3_per_atom": 35.72, "magnetic_order": "none", "formation_energy_with_spin_orbit_eV_per_atom": -0.719, "band_gap_with_spin_orbit_eV": 0.76, "least_direct_gap_with_spin_orbit_eV": 0.93, "dimensions_of_bonding": 3, "is_polar": false, "nearest_neighbours_Å": {"Th–Te": 3.11, "Sn–Te": 3.17, "Tl–Te": 3.41}, "neighbours": {"Tl1": "6 Te (2 at 3.41 and 4 at 3.43 Å) [TlTe₆ octahedron, angles 82 to 98°]", "Tl2": "6 Te (4 at 3.46 and 2 at 3.47 Å) [TlTe₆ octahedron, angles 82 to 98°]", "Th": "6 Te (2 at 3.11 and 4 at 3.16 Å) [ThTe₆ octahedron]", "Sn": "6 Te (2 at 3.17 and 4 at 3.18 Å) [SnTe₆ octahedron, angles 86 to 94°]", "Te1": "2 Th at 3.16 Å, 1 Sn at 3.17 Å and 3 Tl (1 at 3.41 and 2 at 3.46 Å)", "Te2": "1 Th at 3.11 Å, 2 Sn at 3.18 Å and 3 Tl (2 at 3.43 and 1 at 3.47 Å)"}, "lowest_mixture_of_other_formulas": [{"formula": "Tl2ThTe3", "space_group": "C2/m", "share_of_atoms": 0.75, "formation_energy_eV_per_atom": -0.927, "structure_is_from": "Alexandria"}, {"formula": "SnTe", "space_group": "Fm-3m", "share_of_atoms": 0.25, "formation_energy_eV_per_atom": -0.283, "structure_is_from": "the Materials Project"}], "energy_above_that_mixture_meV_per_atom": 10}, "structure": {"cell": {"a": 7.928, "b": 4.551, "c": 8.324, "beta": 107.91}, "sites": [["Tl", "1a", 0, 0, 0], ["Tl", "1e", 0.5, 0.5, 0], ["Th", "1f", 0, 0.5, 0.5], ["Sn", "1g", 0.5, 0, 0.5], ["Te", "2m", 0.2371, 0, 0.7206], ["Te", "2n", 0.2536, 0.5, 0.2803]], "relaxed_in": "r²SCAN+rVV10", "before_relaxation": {"source": "a calculated one from the Alexandria database", "space_group": "P2/m", "cell": {"a": 8.006, "b": 4.593, "c": 8.434, "beta": 107.86}, "sites": [["Tl", "1a", 0, 0, 0], ["Tl", "1e", 0.5, 0.5, 0], ["Th", "1f", 0, 0.5, 0.5], ["Sn", "1g", 0.5, 0, 0.5], ["Te", "2m", 0.2342, 0, 0.7172], ["Te", "2n", 0.2524, 0.5, 0.2827]]}}, "notes_on_the_results": {"notes": ["Through its 6 Te, Tl1 shares edges with 6 Tl, 4 Th and 2 Sn, and corners with 6 Sn. Through its 6 Te, Tl2 shares edges with 6 Tl, 2 Th and 4 Sn, and corners with 6 Th. Through its 6 Te, Th shares edges with 6 Tl, 2 Th and 4 Sn, and corners with 6 Tl. Through its 6 Te, Sn shares edges with 6 Tl, 4 Th and 2 Sn, and corners with 6 Tl.", "No moments survive from a start with parallel spins.", "The band gap is direct, at the zone-boundary point k = (0.5, 0, −0.5). The conduction bands are as low at a point near k = (0.15, 0, −0.15), to within 0.01 eV. Here k is in the reciprocal axes of the conventional cell."], "on_the_method": {"known_error": "On compounds with a large volume per atom in our tests, it missed measured formation enthalpies by 0.06 eV per atom and volumes by 1.7% on average. Its competing phases and elements may have used any of our builds. Put on one zero, their energies agreed within 0.13 meV per atom in nine of ten, but about one magnetic run in fifty ended in another state."}}, "run_times": {"relaxation_and_ground_state": ["The learned potential PET-MAD, first guess at the structure, which DFT may not use (8 atoms): 11 s on 4 vCPUs (AMD EPYC).", "Our DFT code, r²SCAN+rVV10 single point, 2 runs (8 atoms): 15 s (48 k-points) and 20 s (32 k-points, spin-polarised) on 4 vCPUs (Intel Xeon).", "Our DFT code, r²SCAN+rVV10 relaxation, 2 runs (8 atoms): 15 s (72 k-points, 6 steps) and 15 s (140 k-points, 4 steps) on 16 vCPUs (Intel Xeon).", "Our DFT code, r²SCAN+rVV10 single point with band energies (8 atoms, 80 k-points, bands at 139 k-points): 12 s on 16 vCPUs (Intel Xeon).", "Our DFT code, r²SCAN+rVV10 single point with band energies (8 atoms, 80 k-points, bands at 20 k-points): 19 s on 4 vCPUs (Intel Xeon).", "Our DFT code, r²SCAN+rVV10+SOC single point with band energies, 2 runs (8 atoms, 48 k-points): 12 s (bands at 12 k-points) and 26 s (with a search for the band edges over many further k-points) on 16 vCPUs (Intel Xeon).", "Together these used 26 vCPU-minutes."]}}